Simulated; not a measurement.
{"formula": "CaHfO3", "space_group": "R-3c", "property": "phonon spectrum", "method": {"name": "harmonic phonons by finite displacements in r²SCAN", "program": "Our DFT code for the forces and phonopy 4.13 for the dynamical matrices, with our own scripts for the force constants, their interpolation and the sums", "known_error": "In our tests of r²SCAN, 11 of 136 crystals with a measured structure had an imaginary mode, and in 7 crystals whose lowest mode was at 20i to 73i cm⁻¹, VASP's lay within 9 cm⁻¹ of it. Those tests had phonopy's usual interpolation, and not this one, which hasn't been tested against measurement. It's least sure for the softest sound waves, which it can make too stiff or too soft, above all in layers, chains or molecules."}, "notes": ["The force constants are from frozen waves at 8 distinct wavevectors, on a superlattice that is at least 16 Å across.", "The LO–TO splitting is from Born charges and ε∞ found by perturbation theory in our DFT code with r²SCAN.", "The zone's boundary is listed only where a wave doubles the cell.", "A negative frequency is an imaginary one.", "Wavevectors q are in the reciprocal axes of the conventional cell.", "The values leave out spin–orbit coupling.", "The remaining notes are on the crystal's structure and ground state.", "The gap in r²SCAN is typically 20 to 30% too narrow, by our tests."], "caution": "Some of these results are doubtful; see the notes after them.", "values": {"has_imaginary_modes": true, "most_imaginary_frequency_cm-1": -125, "most_imaginary_at": "Γ", "highest_frequency_cm-1": 816, "optical_frequencies_at_gamma_cm-1": [-125, -30, -5, -5, 101, 101, 182, 182, 212, 215, 247, 247, 267, 267, 327, 327, 352, 383, 383, 451, 451, 513, 557, 557, 602, 602, 816], "frequencies_at_zone_boundary_cm-1": {"q = (1/2, 0, 1/2)": [-75, -75, 75, 75, 82, 82, 119, 119, 145, 145, 200, 200, 237, 237, 272, 272, 318, 318, 346, 346, 405, 405, 483, 483, 561, 561, 577, 577, 776, 776], "q = (0, 1/2, 1)": [-73, -43, 71, 78, 110, 115, 137, 139, 168, 171, 191, 194, 198, 239, 255, 272, 302, 330, 372, 391, 393, 394, 456, 478, 516, 527, 546, 605, 760, 791], "q = (0, 0, 3/2)": [63, 63, 85, 85, 85, 85, 179, 179, 187, 187, 187, 187, 253, 253, 253, 253, 321, 321, 401, 401, 401, 401, 405, 405, 577, 577, 577, 577, 771, 771]}, "dispersion_cm-1": {"(ζ, 0, 0)": {"ζ = 0": [-125, -30, -5, -5, 0, 0, 0, 101, 130, 182, 208, 212, 215, 247, 249, 267, 267, 327, 352, 383, 383, 451, 451, 468, 513, 557, 602, 602, 734, 816], "ζ = 3/4": [-52, 55, 72, 92, 92, 106, 132, 136, 150, 164, 198, 224, 236, 251, 262, 271, 285, 351, 353, 361, 375, 423, 451, 459, 535, 573, 580, 584, 758, 788], "ζ = 3/2": [-73, -43, 71, 78, 110, 115, 137, 139, 168, 171, 191, 194, 198, 239, 255, 272, 302, 330, 372, 391, 393, 394, 456, 478, 516, 527, 546, 605, 760, 791]}, "(ζ, ζ, 0)": {"ζ = 0": [-125, -30, -5, -5, 0, 0, 0, 101, 130, 182, 208, 212, 215, 247, 249, 267, 267, 327, 352, 383, 383, 451, 451, 468, 513, 557, 602, 602, 734, 816], "ζ = 1/3*": [-81, -45, 78, 82, 96, 105, 123, 137, 138, 154, 181, 198, 243, 259, 267, 274, 292, 312, 361, 368, 398, 400, 477, 484, 526, 544, 573, 588, 773, 780], "ζ = 1/2": [-73, -43, 71, 78, 110, 115, 137, 139, 168, 171, 191, 194, 198, 239, 255, 272, 302, 330, 372, 391, 393, 394, 456, 478, 516, 527, 546, 605, 760, 791]}, "(0, 0, ζ)": {"ζ = 0": [-30, -5, -5, 0, 0, 0, 101, 101, 120, 182, 182, 215, 247, 247, 267, 267, 327, 327, 336, 352, 383, 383, 451, 451, 557, 557, 602, 602, 715, 816], "ζ = 1/2*": [-33, -30, -30, 59, 59, 70, 120, 130, 130, 190, 190, 214, 242, 242, 267, 267, 320, 336, 336, 363, 372, 399, 446, 446, 558, 558, 599, 599, 719, 812], "ζ = 3/4*": [-30, 16, 16, 78, 78, 95, 122, 147, 147, 198, 198, 210, 239, 239, 266, 266, 314, 348, 348, 352, 383, 404, 440, 440, 560, 560, 595, 595, 726, 806], "ζ = 3/2": [63, 63, 85, 85, 85, 85, 179, 179, 187, 187, 187, 187, 253, 253, 253, 253, 321, 321, 401, 401, 401, 401, 405, 405, 577, 577, 577, 577, 771, 771]}}, "density_of_states": {"bin_width_cm-1": 50, "percent_of_modes": [1, 9, 12, 9, 8, 11, 5, 9, 4, 6, 5, 8, 1, 0, 1, 5, 1], "percent_imaginary": 6.2}, "mean_frequency_cm-1": null, "zero_point_energy_meV_per_atom": null, "vibrational_entropy_J_per_K_mol_atoms": null, "isochoric_heat_capacity_J_per_K_mol_atoms": null}, "structure": {"cell": {"a": 5.673, "c": 13.911}, "sites": [["Ca", "6a", 0, 0, 0.25], ["Hf", "6b", 0, 0, 0], ["O", "18e", 0.4065, 0, 0.25]], "relaxed_in": "r²SCAN", "starting_structure": "a calculated one from the Open Quantum Materials Database"}, "ground_state": {"method": "r²SCAN", "program": "our DFT code", "energy_above_hull_meV_per_atom": 32, "magnetic_order": "none"}, "notes_on_the_results": {"notes": ["For the interpolation, each force constant, apart from the dipoles' part, which is summed by Ewald's method, is shared among its pair's periodic images, with weights that fall as the seventh power of their distance, and the shares are then adjusted to meet Born and Huang's conditions of rotational invariance and zero stress. That leaves the modes at the superlattice's own wavevectors as they were calculated.", "There are imaginary modes at 7 of the 8 wavevectors that were calculated. The lowest calculated mode is 125i cm⁻¹ at Γ. It has 59% of its kinetic energy on Ca and 41% on O, and moves the atoms mostly along c. Ca moves furthest. So the crystal would distort at 0 K, unless zero-point motion prevents it. Heat can make such a structure stable, which harmonic phonons can't show.", "The optical frequencies at Γ are without the shift of the longitudinal modes, which takes none above the highest.", "The sums over the modes don't count as values, since they need every mode to be real. With every imaginary mode, which is 6.2% of all, taken as a real one of the same size, the sums over the zone give a mean frequency of 310 cm⁻¹, a zero-point energy of 57.7 meV per atom, and at 298 K an entropy of 24.5 and a heat capacity of 20.1 J/(K·mol of atoms). The lowest gap in the spectrum runs from 489 to 513 cm⁻¹.", "The dispersion's lines are in the reciprocal axes of the conventional cell, and run from Γ up to the wave that doubles the primitive cell. A point with * is interpolated, which is least sure for the lowest branches, and can make a real mode imaginary, or an imaginary one real. At ζ = 0 the longitudinal modes have their shift for that direction.", "The remaining notes are on the crystal's structure and ground state.", "The crystal lies 32 meV per atom above another structure of this formula, one from the Materials Project in space group Pnma."]}, "run_times": {"this_property": ["Our DFT code, r²SCAN single point, 30 runs: from 12 s (10 atoms, 4×4×4 k-mesh) to 28 s (20 atoms, 32 k-points) on 4 vCPUs (AMD EPYC), summing to 11 min.", "Our DFT code, r²SCAN single point, 33 runs (40 atoms, 16 k-points): 10 to 18 s each on 16 vCPUs (AMD EPYC), summing to 8.5 min.", "Our DFT code, r²SCAN DFPT permittivity and Born charges with their ground state (10 atoms, 4×4×4 k-mesh, further k-points of its own for the field's response): 22 s on 4 vCPUs (AMD EPYC).", "phonopy, phonon spectrum and thermal properties from given force constants (10 atoms): 4 s on 4 vCPUs (Intel Xeon).", "phonopy, phonon spectrum and thermal properties from given force constants (10 atoms): 20 s on 1 vCPU (Intel Xeon).", "phonopy, phonon density of states from given force constants (10 atoms): 8 s on 1 vCPU (Intel Xeon).", "phonopy, phonon dispersion from given force constants (10 atoms): 1 s on 1 vCPU (Intel Xeon).", "Together these used 3.1 vCPU-hours."]}}